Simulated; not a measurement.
{"material": "VSi₂ on GaP(001)", "family": "semiconductors under one contact", "design": {"semiconductor": "GaP", "face": "(001)", "contact": "VSi2"}, "name": "VSi₂ on GaP(001)", "semiconductor": "GaP", "semiconductor_face": "(001)", "contact": "VSi2", "contact_structure": "CrSi₂ type", "contact_space_group": "P6_222", "spin": "none, so any magnetic order is left out", "terminating_element": null, "segregated_element": null, "method": "Periodic cells of alternating semiconductor and contact, each with two interfaces and its own orientation of the contact, which takes the strain. The learned potential PET-MAD chose each cell's endings and arrangement. Our DFT code then relaxed all but the semiconductor's middle in r²SCAN (PAW, 480 eV). A barrier joins r²SCAN's Fermi level to the bulk's HSE06 band edges through the electrostatic potential in that middle, with spin–orbit coupling in the valence edge. It and the interface energy are means of the cell's two interfaces. The interface energy is against the bulk semiconductor and the strained contact, whose strain energy is the learned potential's, at the chemical potentials given, which are in the middle of any range that is left free, and against the pure element for any added atoms. That with no reservoir has each cell at the potentials that favour it least, of those that the two crystals allow. A relaxation has settled once its forces are under 0.12 eV/Å and the next step promises under 0.03 eV, or once they are under 0.35 eV/Å and two steps have gained under 0.03 eV.", "check_against_measurements": {"summary": "The calculated electron barriers were compared with 84 published values, for cleanly laid metals and a few silicides on 16 semiconductors, and their difference between two semiconductors under one contact was 0.42 eV off (root mean square), or 0.38 eV without two partly finished cases. Diamond, SiC, GaN and ZnO were then set aside, as their barriers had been 0.6 to 1.2 eV off in separate checks of changing the contact, and on the other eleven it was 0.30 eV off, against 0.58 eV for predicting none, with barriers that were 0.16 eV too low on average, and nearly 0.4 eV on ZnS, ZnTe and CdTe. The difference between two contacts on one III–V crystal was worse than predicting none, and so was that between two nitrides or other such compounds on Si or Ge. On Ge, counting a later comparison, six of the seven contacts that were calculated under 0.35 eV measure 0.49 to 0.60. The ordered alloys, InAs, GaSb, AlSb, AlP, BP, BAs, BeTe, CdSe, the polar faces of CdS, compound contacts on any of these but Si and Ge, hole barriers, interface energies and the effect of changing the face are unchecked.", "properties": {"electron barrier": {"bar": "missed, with an error in a change of 0.42 eV, against a bar of 0.40 and 1.50 for predicting no change, once two partly finished cases are counted", "least_change_taken_as_resolved": "0.45 eV"}}, "failed": {"a barrier's change between two contacts on one III–V crystal": "an error in a change of 0.22 eV, against a bar of 0.40 and 0.17 for predicting no change", "a barrier's change between two nitrides or other such compounds on Si or Ge": "an error in a change of 0.36 eV, against a bar of 0.40 and 0.26 for predicting no change"}}, "notes": ["every interface is clean and at 0 K; the search lets the outer 3 to 4 Å of each crystal mix, which for a reactive metal can take up most or all of the contact, as that may be only 11 Å thick", "the search is short and can miss the lowest arrangement, and the barriers have no image lowering or band bending", "the k-mesh is shifted to leave out the zone's centre, so states at a band's very edge aren't sampled; a negative barrier means that the Fermi level lies in the band, and its size is rough", "VASP supplied the band edges' small steps from the k-mesh to the true extrema, and the spin–orbit shift"], "caution": "Some of these results are doubtful; see the notes after them.", "electron_barrier_eV": 1.28, "hole_barrier_eV": 0.95, "hse06_band_gap_eV": 2.23, "interface_energy_J_per_m2": 1.69, "interface_energy_with_no_reservoir_J_per_m2": 2.11, "values_are": "means over the cells", "cells_without_a_result": 0, "barrier_standard_error_eV": 0.08, "barrier_standard_error_is": "from the 0.14 eV by which such a contact's cells usually scatter", "chemical_potentials_against_the_elements_eV": {"Ga": -0.53, "P": -0.53, "V": -0.7, "Si": -0.35}, "cells": [{"contact_face": "(0001)", "contact_strains_percent": [2.1, -1.8], "area_angstrom2": 89.1, "formula": "Ga48P54Si90V46", "electron_barrier_eV": 1.15, "hole_barrier_eV": 1.08, "interface_energy_J_per_m2": 1.76, "k_mesh": [4, 2, 1], "largest_force_eV_per_angstrom": 0.089, "relaxation_settled": true, "thickest_mixed_layer_angstrom": 0.3, "contact_atoms": 136, "contact_atoms_over_3.6_angstrom_from_the_semiconductors": 105, "structure_from_the_learned_potential": {"lattice_angstrom": [[-7.707, 0.0, 0.0], [-3.854, -11.561, 0.0], [-0.007, 1.173, 42.54]], "species": ["Si", "Si", "Si", "Si", "V", "Si", "Si", "V", "V", "Si", "Si", "Si", "Si", "V", "V", "V", "V", "Si", "Si", "V", "Si", "V", "Si", "Si", "Si", "V", "Si", "Si", "Si", "Si", "P", "P", "P", "P", "P", "P", "Ga", "Ga", "Ga", "Ga", "Ga", "Ga", "P", "P", "P", "P", "P", "P", "Ga", "Ga", "Ga", "Ga", "Ga", "Ga", "P", "P", "P", "P", "P", "P", "Ga", "Ga", "Ga", "Ga", "Ga", "Ga", "P", "P", "P", "P", "P", "P", "Ga", "Ga", "Ga", "Ga", "Ga", "Ga", "P", "P", "P", "P", "P", "P", "Ga", "Ga", "Ga", "Ga", "Ga", "Ga", "P", "P", "P", "P", "P", "P", "Ga", "Ga", "Ga", "Ga", "Ga", "Ga", "P", "P", "P", "P", "P", "P", "Ga", "Ga", "Ga", "Ga", "Ga", "Ga", "P", "P", "P", "P", "P", "P", "Ga", "Ga", "Ga", "Ga", "Ga", "Ga", "P", "P", "P", "P", "V", "P", "P", "Si", "Si", "Si", "Si", "V", "V", "V", "V", "Si", "Si", "Si", "Si", "Si", "Si", "V", "V", "Si", "V", "Si", "Si", "V", "V", "Si", "Si", "V", "Si", "Si", "Si", "Si", "Si", "Si", "Si", "Si", "Si", "Si", "Si", "Si", "Si", "Si", "Si", "V", "V", "V", "V", "V", "Si", "Si", "Si", "Si", "Si", "Si", "Si", "Si", "Si", "Si", "V", "V", "V", "V", "V", "V", "V", "V", "V", "V", "Si", "Si", "Si", "Si", "Si", "Si", "Si", "Si", "Si", "Si", "Si", "Si", "Si", "Si", "Si", "Si", "Si", "Si", "Si", "Si", "V", "V", "V", "V", "V", "Si", "Si", "Si", "Si", "Si", "Si", "Si", "Si", "Si", "Si", "V", "V", "V", "V", "V"], "cartesian_positions_angstrom": [[-5.15, -5.452, -14.4], [-2.55, -5.401, -14.396], [-5.146, -10.06, -14.388], [-10.251, -10.012, -14.39], [-3.849, -7.733, -14.392], [-8.974, -7.76, -14.375], [-6.428, -7.702, -14.374], [-7.702, -5.426, -14.362], [-7.704, -10.041, -14.356], [-2.538, -0.77, -14.325], [-5.161, -0.825, -14.329], [-1.299, -3.132, -14.321], [-6.391, -3.08, -14.321], [-3.852, -3.116, -14.32], [-7.699, -0.789, -14.318], [-3.848, -5.521, -12.331], [-3.849, -9.934, -12.32], [-5.189, -7.734, -12.31], [-10.215, -7.725, -12.31], [-3.848, -0.742, -12.256], [-9.056, -5.415, -12.271], [-7.704, -3.18, -12.238], [-6.347, -5.418, -12.27], [-6.357, -10.055, -12.253], [-9.049, -10.048, -12.257], [-7.702, -7.723, -12.204], [-1.279, -0.742, -12.152], [-5.138, -3.168, -12.152], [-6.408, -0.742, -12.161], [-2.563, -3.166, -12.153], [-7.709, -5.927, -10.383], [-7.704, -9.447, -10.369], [-7.719, -1.849, -10.312], [-3.853, -2.027, -10.307], [-3.852, -6.487, -10.155], [-3.851, -8.941, -10.15], [-5.785, -1.927, -8.897], [-1.933, -1.935, -8.888], [-9.626, -9.539, -8.848], [-5.786, -9.54, -8.85], [-9.633, -5.878, -8.849], [-5.783, -5.876, -8.853], [-9.63, -11.535, -7.558], [-1.924, -3.887, -7.552], [-5.783, -11.536, -7.558], [-5.786, -3.882, -7.557], [-9.573, -7.709, -7.392], [-5.837, -7.707, -7.395], [-7.704, -7.706, -6.038], [-7.706, -3.868, -6.155], [-3.852, -7.706, -6.109], [-3.855, -3.861, -6.157], [-3.852, 0.015, -6.156], [-7.706, 0.008, -6.158], [-7.708, -5.781, -4.769], [-7.708, -1.927, -4.769], [-3.854, -5.781, -4.769], [-3.854, -1.927, -4.769], [-7.708, -9.634, -4.769], [-3.854, -9.634, -4.769], [-5.781, -9.634, -3.406], [-5.781, -5.781, -3.406], [-9.634, -9.634, -3.406], [-1.927, -5.781, -3.406], [-1.927, -1.927, -3.406], [-5.781, -1.927, -3.406], [-5.781, -7.708, -2.044], [-5.781, -3.854, -2.044], [-9.634, -7.708, -2.044], [-1.927, -3.854, -2.044], [-1.927, 0.0, -2.044], [-5.781, 0.0, -2.044], [-3.854, -11.561, -0.681], [-3.854, -7.708, -0.681], [-7.708, -11.561, -0.681], [-7.708, -7.708, -0.681], [-7.708, -3.854, -0.681], [-3.854, -3.854, -0.681], [-3.854, -9.634, 0.681], [-3.854, -5.781, 0.681], [-7.708, -9.634, 0.681], [-7.708, -5.781, 0.681], [-7.708, -1.927, 0.681], [-3.854, -1.927, 0.681], [-5.781, -1.927, 2.044], [-9.634, -9.634, 2.044], [-1.927, -1.927, 2.044], [-5.781, -9.634, 2.044], [-5.781, -5.781, 2.044], [-9.634, -5.781, 2.044], [-5.781, 0.0, 3.406], [-9.634, -7.708, 3.406], [-1.927, 0.0, 3.406], [-5.781, -7.708, 3.406], [-5.781, -3.854, 3.406], [-1.927, -3.854, 3.406], [-3.854, -3.854, 4.769], [-7.708, -11.561, 4.769], [-7.708, -3.854, 4.769], [-3.854, -11.561, 4.769], [-3.854, -7.708, 4.769], [-7.708, -7.708, 4.769], [-3.856, -1.927, 6.09], [-7.699, -9.622, 6.17], [-7.709, -1.927, 6.094], [-3.859, -9.63, 6.147], [-3.855, -5.784, 6.146], [-7.699, -5.798, 6.166], [-1.931, -1.862, 7.416], [-5.78, -1.983, 7.418], [-9.641, -5.827, 7.526], [-9.646, -9.586, 7.526], [-5.76, -5.797, 7.543], [-5.762, -9.617, 7.552], [-1.928, -3.779, 8.723], [-5.791, -0.071, 8.731], [-5.785, -3.836, 8.881], [-1.946, -0.021, 8.893], [-9.829, -7.708, 8.953], [-5.654, -7.703, 9.001], [-7.734, -7.68, 9.941], [-3.78, -3.81, 10.129], [-7.648, -0.069, 10.131], [-7.787, -3.777, 10.13], [-3.955, -0.055, 10.154], [-4.912, -7.735, 11.364], [-3.449, -5.719, 11.45], [-8.071, -9.685, 11.47], [-3.454, -9.772, 11.486], [-8.088, -5.643, 11.488], [-9.718, -7.717, 11.55], [-3.88, -1.946, 11.655], [-7.699, -1.935, 11.778], [-6.962, -10.019, 13.376], [-4.57, -5.363, 13.381], [-6.945, -5.465, 13.393], [-4.588, -10.011, 13.424], [-1.952, -5.44, 13.427], [-9.62, -9.981, 13.432], [-5.746, -2.999, 13.467], [-1.962, -0.859, 13.472], [-8.246, -7.673, 13.498], [-8.509, -3.229, 13.51], [-6.907, -0.634, 13.523], [-3.236, -3.182, 13.545], [-4.463, -0.651, 13.546], [-3.303, -7.758, 13.573], [-5.78, -7.716, 13.766], [-7.709, -4.242, 15.563], [-9.024, -6.588, 15.564], [-7.695, -8.882, 15.577], [-6.404, -1.898, 15.561], [-1.305, -1.968, 15.558], [-3.856, -11.188, 15.581], [-3.873, -6.54, 15.586], [-5.166, -4.233, 15.569], [-6.4, -11.19, 15.574], [-3.856, -1.929, 15.582], [-10.24, -8.851, 15.595], [-2.544, -4.261, 15.616], [-9.021, -11.163, 15.622], [-6.434, -6.479, 15.664], [-5.134, -8.949, 15.664], [-9.004, -4.214, 17.693], [-5.161, -1.902, 17.689], [-5.161, -11.159, 17.688], [-9.006, -8.838, 17.7], [-5.152, -6.535, 17.711], [-2.553, -6.59, 17.691], [-6.407, -4.27, 17.683], [-2.549, -1.966, 17.689], [-10.266, -11.216, 17.703], [-6.415, -8.895, 17.712], [-7.721, -6.557, 17.716], [-3.859, -4.243, 17.702], [-7.71, -1.933, 17.683], [-7.707, -11.184, 17.707], [-3.848, -8.871, 17.718], [-4.519, -5.396, 19.791], [-8.373, -3.084, 19.787], [-4.523, -0.78, 19.79], [-4.52, -10.032, 19.794], [-8.374, -7.715, 19.798], [-7.045, -5.396, 19.79], [-3.191, -3.086, 19.789], [-7.049, -0.783, 19.793], [-7.045, -10.033, 19.797], [-3.19, -7.711, 19.796], [-1.929, -5.4, 19.79], [-5.784, -3.088, 19.789], [-1.93, -0.78, 19.791], [-9.636, -10.03, 19.794], [-5.783, -7.715, 19.801], [-3.858, -6.557, 21.878], [-7.711, -4.243, 21.878], [-3.856, -1.934, 21.882], [-3.856, -11.185, 21.884], [-7.71, -8.872, 21.88], [-9.012, -6.585, 21.886], [-5.158, -4.272, 21.886], [-1.303, -1.964, 21.89], [-9.011, -11.213, 21.891], [-5.159, -8.902, 21.891], [-2.552, -4.214, 21.887], [-6.406, -1.904, 21.893], [-6.407, -11.157, 21.894], [-10.262, -8.843, 21.888], [-6.41, -6.526, 21.887], [-9.009, -4.211, 23.988], [-5.156, -1.9, 23.993], [-5.16, -11.158, 23.993], [-9.013, -8.848, 23.983], [-5.16, -6.532, 23.979], [-2.553, -6.589, 23.98], [-6.406, -4.272, 23.983], [-2.55, -1.962, 23.992], [-10.262, -11.221, 23.995], [-6.41, -8.909, 23.992], [-7.71, -6.559, 23.995], [-3.856, -4.243, 23.994], [-7.71, -1.932, 24.004], [-7.71, -11.186, 24.005], [-3.857, -8.876, 23.996], [-4.517, -5.405, 26.065], [-8.381, -3.08, 26.099], [-4.52, -0.78, 26.108], [-4.51, -10.04, 26.09], [-8.37, -7.726, 26.075], [-7.048, -5.395, 26.074], [-3.203, -3.077, 26.086], [-7.044, -0.779, 26.111], [-7.04, -10.039, 26.102], [-3.193, -7.715, 26.07], [-1.929, -5.405, 26.069], [-5.789, -3.086, 26.079], [-1.929, -0.78, 26.098], [-9.631, -10.033, 26.08], [-5.782, -7.716, 26.072]]}, "structure_relaxed_in_r2scan": {"lattice_angstrom": [[-7.707, 0.0, 0.0], [-3.854, -11.561, 0.0], [-0.01, 1.164, 42.617]], "species": ["Si", "Si", "Si", "Si", "V", "Si", "Si", "V", "V", "Si", "Si", "Si", "Si", "V", "V", "V", "V", "Si", "Si", "V", "Si", "V", "Si", "Si", "Si", "V", "Si", "Si", "Si", "Si", "P", "P", "P", "P", "P", "P", "Ga", "Ga", "Ga", "Ga", "Ga", "Ga", "P", "P", "P", "P", "P", "P", "Ga", "Ga", "Ga", "Ga", "Ga", "Ga", "P", "P", "P", "P", "P", "P", "Ga", "Ga", "Ga", "Ga", "Ga", "Ga", "P", "P", "P", "P", "P", "P", "Ga", "Ga", "Ga", "Ga", "Ga", "Ga", "P", "P", "P", "P", "P", "P", "Ga", "Ga", "Ga", "Ga", "Ga", "Ga", "P", "P", "P", "P", "P", "P", "Ga", "Ga", "Ga", "Ga", "Ga", "Ga", "P", "P", "P", "P", "P", "P", "Ga", "Ga", "Ga", "Ga", "Ga", "Ga", "P", "P", "P", "P", "P", "P", "Ga", "Ga", "Ga", "Ga", "Ga", "Ga", "P", "P", "P", "P", "V", "P", "P", "Si", "Si", "Si", "Si", "V", "V", "V", "V", "Si", "Si", "Si", "Si", "Si", "Si", "V", "V", "Si", "V", "Si", "Si", "V", "V", "Si", "Si", "V", "Si", "Si", "Si", "Si", "Si", "Si", "Si", "Si", "Si", "Si", "Si", "Si", "Si", "Si", "Si", "V", "V", "V", "V", "V", "Si", "Si", "Si", "Si", "Si", "Si", "Si", "Si", "Si", "Si", "V", "V", "V", "V", "V", "V", "V", "V", "V", "V", "Si", "Si", "Si", "Si", "Si", "Si", "Si", "Si", "Si", "Si", "Si", "Si", "Si", "Si", "Si", "Si", "Si", "Si", "Si", "Si", "V", "V", "V", "V", "V", "Si", "Si", "Si", "Si", "Si", "Si", "Si", "Si", "Si", "Si", "V", "V", "V", "V", "V"], "cartesian_positions_angstrom": [[-5.152, -5.443, -14.413], [-2.543, -5.394, -14.417], [-5.167, -10.071, -14.407], [-10.261, -10.024, -14.402], [-3.854, -7.734, -14.359], [-8.99, -7.761, -14.376], [-6.426, -7.704, -14.377], [-7.7, -5.414, -14.364], [-7.716, -10.054, -14.356], [-2.543, -0.779, -14.346], [-5.176, -0.832, -14.336], [-1.308, -3.128, -14.338], [-6.387, -3.073, -14.328], [-3.849, -3.108, -14.326], [-7.712, -0.792, -14.322], [-3.845, -5.512, -12.357], [-3.863, -9.949, -12.348], [-5.2, -7.744, -12.279], [-10.216, -7.722, -12.278], [-3.851, -0.717, -12.268], [-9.051, -5.436, -12.274], [-7.71, -3.22, -12.245], [-6.36, -5.429, -12.272], [-6.376, -10.035, -12.254], [-9.042, -10.045, -12.25], [-7.708, -7.718, -12.2], [-1.284, -0.725, -12.143], [-5.121, -3.235, -12.126], [-6.433, -0.68, -12.13], [-2.577, -3.194, -12.137], [-7.707, -5.892, -10.366], [-7.71, -9.454, -10.354], [-7.696, -1.87, -10.331], [-3.861, -2.003, -10.325], [-3.863, -6.275, -10.162], [-3.846, -9.151, -10.159], [-5.778, -1.93, -8.886], [-1.925, -1.931, -8.902], [-9.636, -9.574, -8.851], [-5.774, -9.565, -8.857], [-9.643, -5.85, -8.859], [-5.779, -5.839, -8.854], [-9.623, -11.548, -7.537], [-1.92, -3.872, -7.544], [-5.786, -11.546, -7.548], [-5.791, -3.868, -7.534], [-9.58, -7.71, -7.428], [-5.836, -7.704, -7.43], [-7.708, -7.707, -6.065], [-7.712, -3.865, -6.146], [-3.854, -7.707, -6.131], [-3.853, -3.858, -6.155], [-3.849, 0.01, -6.148], [-7.707, 0.004, -6.156], [-7.708, -5.781, -4.769], [-7.708, -1.927, -4.769], [-3.854, -5.781, -4.769], [-3.854, -1.927, -4.769], [-7.708, -9.634, -4.769], [-3.854, -9.634, -4.769], [-5.781, -9.634, -3.406], [-5.781, -5.781, -3.406], [-9.634, -9.634, -3.406], [-1.927, -5.781, -3.406], [-1.927, -1.927, -3.406], [-5.781, -1.927, -3.406], [-5.781, -7.708, -2.044], [-5.781, -3.854, -2.044], [-9.634, -7.708, -2.044], [-1.927, -3.854, -2.044], [-1.927, 0.0, -2.044], [-5.781, 0.0, -2.044], [-3.854, -11.561, -0.681], [-3.854, -7.708, -0.681], [-7.708, -11.561, -0.681], [-7.708, -7.708, -0.681], [-7.708, -3.854, -0.681], [-3.854, -3.854, -0.681], [-3.854, -9.634, 0.681], [-3.854, -5.781, 0.681], [-7.708, -9.634, 0.681], [-7.708, -5.781, 0.681], [-7.708, -1.927, 0.681], [-3.854, -1.927, 0.681], [-5.781, -1.927, 2.044], [-9.634, -9.634, 2.044], [-1.927, -1.927, 2.044], [-5.781, -9.634, 2.044], [-5.781, -5.781, 2.044], [-9.634, -5.781, 2.044], [-5.781, 0.0, 3.406], [-9.634, -7.708, 3.406], [-1.927, 0.0, 3.406], [-5.781, -7.708, 3.406], [-5.781, -3.854, 3.406], [-1.927, -3.854, 3.406], [-3.854, -3.854, 4.769], [-7.708, -11.561, 4.769], [-7.708, -3.854, 4.769], [-3.854, -11.561, 4.769], [-3.854, -7.708, 4.769], [-7.708, -7.708, 4.769], [-3.854, -1.926, 6.088], [-7.697, -9.624, 6.165], [-7.704, -1.924, 6.1], [-3.856, -9.63, 6.144], [-3.849, -5.779, 6.142], [-7.692, -5.794, 6.16], [-1.934, -1.867, 7.422], [-5.77, -1.972, 7.43], [-9.633, -5.823, 7.524], [-9.643, -9.582, 7.528], [-5.757, -5.797, 7.546], [-5.76, -9.607, 7.552], [-1.922, -3.777, 8.736], [-5.781, -0.061, 8.75], [-5.767, -3.832, 8.88], [-1.965, -0.014, 8.883], [-9.812, -7.7, 8.944], [-5.643, -7.699, 9.0], [-7.714, -7.658, 9.965], [-3.774, -3.812, 10.157], [-7.67, -0.05, 10.116], [-7.767, -3.81, 10.139], [-3.949, -0.027, 10.205], [-4.851, -7.728, 11.344], [-3.4, -5.723, 11.462], [-8.058, -9.625, 11.498], [-3.436, -9.787, 11.51], [-8.061, -5.678, 11.498], [-9.737, -7.725, 11.542], [-3.871, -1.945, 11.652], [-7.731, -1.92, 11.824], [-6.982, -10.055, 13.412], [-4.575, -5.349, 13.388], [-6.936, -5.474, 13.406], [-4.619, -10.044, 13.431], [-1.975, -5.477, 13.438], [-9.622, -9.97, 13.459], [-5.714, -2.993, 13.508], [-1.999, -0.886, 13.522], [-8.28, -7.682, 13.522], [-8.533, -3.275, 13.509], [-6.891, -0.621, 13.519], [-3.235, -3.192, 13.548], [-4.48, -0.676, 13.552], [-3.299, -7.79, 13.571], [-5.796, -7.74, 13.742], [-7.702, -4.25, 15.58], [-9.03, -6.592, 15.584], [-7.69, -8.887, 15.579], [-6.423, -1.916, 15.566], [-1.305, -1.988, 15.565], [-3.877, -11.218, 15.595], [-3.901, -6.573, 15.582], [-5.167, -4.261, 15.593], [-6.418, -11.2, 15.606], [-3.866, -1.946, 15.589], [-10.26, -8.869, 15.613], [-2.547, -4.27, 15.627], [-9.038, -11.192, 15.636], [-6.428, -6.5, 15.67], [-5.154, -8.964, 15.673], [-9.017, -4.232, 17.716], [-5.172, -1.913, 17.708], [-5.175, -11.167, 17.713], [-9.02, -8.85, 17.723], [-5.164, -6.538, 17.731], [-2.561, -6.604, 17.714], [-6.41, -4.284, 17.706], [-2.556, -1.98, 17.706], [-10.272, -11.223, 17.726], [-6.422, -8.914, 17.73], [-7.733, -6.573, 17.729], [-3.864, -4.259, 17.721], [-7.719, -1.947, 17.684], [-7.722, -11.196, 17.728], [-3.854, -8.882, 17.737], [-4.526, -5.411, 19.824], [-8.379, -3.099, 19.817], [-4.532, -0.797, 19.822], [-4.532, -10.046, 19.827], [-8.381, -7.73, 19.832], [-7.052, -5.408, 19.82], [-3.199, -3.096, 19.819], [-7.061, -0.795, 19.822], [-7.057, -10.042, 19.828], [-3.199, -7.723, 19.831], [-1.934, -5.413, 19.818], [-5.792, -3.1, 19.816], [-1.938, -0.793, 19.817], [-9.649, -10.04, 19.823], [-5.79, -7.728, 19.823], [-3.864, -6.567, 21.926], [-7.719, -4.257, 21.926], [-3.864, -1.945, 21.931], [-3.863, -11.197, 21.932], [-7.718, -8.884, 21.931], [-9.023, -6.597, 21.925], [-5.17, -4.287, 21.925], [-1.315, -1.976, 21.926], [-9.023, -11.227, 21.929], [-5.171, -8.914, 21.929], [-2.558, -4.224, 21.924], [-6.41, -1.916, 21.928], [-6.412, -11.167, 21.928], [-10.267, -8.852, 21.929], [-6.413, -6.538, 21.924], [-9.021, -4.214, 24.045], [-5.168, -1.906, 24.048], [-5.169, -11.158, 24.046], [-9.024, -8.85, 24.043], [-5.17, -6.533, 24.034], [-2.559, -6.606, 24.035], [-6.413, -4.287, 24.04], [-2.557, -1.978, 24.043], [-10.268, -11.232, 24.05], [-6.414, -8.923, 24.048], [-7.718, -6.569, 24.04], [-3.862, -4.254, 24.042], [-7.717, -1.942, 24.049], [-7.718, -11.196, 24.05], [-3.866, -8.884, 24.045], [-4.526, -5.418, 26.134], [-8.383, -3.088, 26.163], [-4.524, -0.784, 26.166], [-4.519, -10.052, 26.155], [-8.374, -7.73, 26.143], [-7.061, -5.409, 26.141], [-3.21, -3.084, 26.15], [-7.059, -0.792, 26.168], [-7.053, -10.047, 26.164], [-3.201, -7.721, 26.137], [-1.935, -5.418, 26.129], [-5.802, -3.093, 26.143], [-1.937, -0.789, 26.15], [-9.634, -10.044, 26.145], [-5.792, -7.719, 26.131]]}}, {"contact_face": "(10-10)", "contact_strains_percent": [4.7, -1.0], "area_angstrom2": 89.1, "formula": "Ga54P60Si56V34", "electron_barrier_eV": 1.28, "hole_barrier_eV": 0.95, "interface_energy_J_per_m2": 1.57, "rough_electron_barriers_at_the_semiconductors_upper_and_lower_faces_from_the_field_in_its_middle_eV": [1.45, 1.11], "k_mesh": [4, 2, 1], "largest_force_eV_per_angstrom": 0.119, "relaxation_settled": true, "thickest_mixed_layer_angstrom": 0.5, "contact_atoms": 90, "contact_atoms_over_3.6_angstrom_from_the_semiconductors": 54, "structure_from_the_learned_potential": {"lattice_angstrom": [[7.707, 0.0, 0.0], [0.0, 11.561, 0.0], [-0.197, -2.164, 39.067]], "species": ["Si", "Si", "Si", "Si", "Si", "Si", "V", "V", "V", "Si", "Si", "Si", "Si", "Si", "Si", "Si", "Si", "V", "V", "V", "V", "V", "V", "Si", "Si", "Si", "P", "P", "P", "P", "V", "P", "P", "Ga", "Ga", "Ga", "Ga", "Ga", "Ga", "P", "P", "P", "P", "P", "P", "Ga", "Ga", "Ga", "Ga", "Ga", "Ga", "P", "P", "P", "P", "P", "P", "Ga", "Ga", "Ga", "Ga", "Ga", "Ga", "P", "P", "P", "P", "P", "P", "Ga", "Ga", "Ga", "Ga", "Ga", "Ga", "P", "P", "P", "P", "P", "P", "Ga", "Ga", "Ga", "Ga", "Ga", "Ga", "P", "P", "P", "P", "P", "P", "Ga", "Ga", "Ga", "Ga", "Ga", "Ga", "P", "P", "P", "P", "P", "P", "Ga", "Ga", "Ga", "Ga", "Ga", "Ga", "P", "P", "P", "P", "P", "P", "Ga", "Ga", "Ga", "Ga", "Ga", "Ga", "P", "P", "P", "P", "P", "P", "Ga", "Ga", "Ga", "Ga", "Ga", "Ga", "P", "P", "P", "P", "P", "P", "V", "V", "V", "V", "V", "V", "Si", "Si", "Si", "Si", "Si", "Si", "Si", "Si", "Si", "V", "V", "V", "Si", "Si", "Si", "Si", "Si", "Si", "Si", "Si", "Si", "V", "V", "V", "V", "V", "V", "Si", "Si", "Si", "Si", "Si", "Si", "Si", "Si", "Si", "V", "V", "V", "Si", "Si", "Si", "Si", "Si", "Si", "Si", "Si", "Si", "V", "V", "V", "V", "V", "V", "Si", "Si", "Si"], "cartesian_positions_angstrom": [[0.805, 9.93, -17.314], [2.892, 5.438, -17.31], [5.906, 6.097, -17.314], [5.512, 9.278, -17.308], [0.328, 1.577, -17.262], [3.365, 2.236, -17.242], [6.968, 3.894, -16.754], [1.853, 7.678, -16.755], [4.426, 11.477, -16.723], [7.208, 7.952, -16.118], [4.22, 7.432, -16.106], [2.09, 0.235, -16.053], [1.585, 3.559, -16.052], [6.842, 11.222, -15.994], [4.553, 4.163, -15.973], [0.525, 5.729, -15.494], [3.183, 9.651, -15.408], [0.547, 1.503, -14.742], [2.854, 5.565, -14.737], [0.833, 9.855, -14.74], [3.105, 2.307, -14.715], [5.539, 9.128, -14.713], [5.918, 6.219, -14.684], [5.267, 0.847, -14.577], [6.172, 3.013, -14.583], [1.889, 7.722, -14.196], [7.289, 8.013, -13.534], [4.179, 7.44, -13.501], [1.721, -0.006, -13.2], [2.092, 3.913, -13.129], [0.441, 5.882, -12.983], [5.57, 10.958, -12.926], [5.948, 4.467, -12.907], [7.587, 11.452, -11.722], [3.644, 11.497, -11.7], [3.932, 3.958, -11.607], [0.112, 3.768, -11.553], [3.301, 7.704, -11.36], [0.766, 7.787, -11.318], [3.863, 1.918, -10.365], [7.685, 1.835, -10.306], [0.09, 5.75, -10.207], [3.76, 9.673, -10.175], [0.019, 9.655, -10.175], [3.848, 5.778, -10.145], [1.953, 1.925, -8.934], [5.749, 1.916, -8.912], [5.743, 9.627, -8.884], [5.806, 5.795, -8.867], [1.964, 5.743, -8.764], [1.908, 9.684, -8.758], [5.785, 3.841, -7.529], [5.784, 0.004, -7.521], [5.786, 7.713, -7.5], [1.923, 3.8, -7.484], [1.92, 7.709, -7.461], [1.93, 0.058, -7.473], [3.866, 0.009, -6.126], [3.863, 3.847, -6.133], [3.858, 7.707, -6.122], [-0.006, 0.012, -6.128], [-0.009, 3.842, -6.129], [-0.004, 7.71, -6.117], [3.854, 1.927, -4.769], [3.854, 5.781, -4.769], [3.854, 9.634, -4.769], [0.0, 1.927, -4.769], [0.0, 5.781, -4.769], [0.0, 9.634, -4.769], [5.781, 9.634, -3.406], [5.781, 1.927, -3.406], [5.781, 5.781, -3.406], [1.927, 9.634, -3.406], [1.927, 1.927, -3.406], [1.927, 5.781, -3.406], [5.781, 0.0, -2.044], [5.781, 3.854, -2.044], [5.781, 7.708, -2.044], [1.927, 0.0, -2.044], [1.927, 3.854, -2.044], [1.927, 7.708, -2.044], [0.0, 7.708, -0.681], [0.0, 0.0, -0.681], [0.0, 3.854, -0.681], [3.854, 7.708, -0.681], [3.854, 0.0, -0.681], [3.854, 3.854, -0.681], [0.0, 9.634, 0.681], [0.0, 1.927, 0.681], [0.0, 5.781, 0.681], [3.854, 9.634, 0.681], [3.854, 1.927, 0.681], [3.854, 5.781, 0.681], [1.927, 5.781, 2.044], [1.927, 9.634, 2.044], [1.927, 1.927, 2.044], [5.781, 5.781, 2.044], [5.781, 9.634, 2.044], [5.781, 1.927, 2.044], [1.927, 7.708, 3.406], [1.927, 0.0, 3.406], [1.927, 3.854, 3.406], [5.781, 7.708, 3.406], [5.781, 0.0, 3.406], [5.781, 3.854, 3.406], [3.854, 3.854, 4.769], [3.854, 7.708, 4.769], [3.854, 0.0, 4.769], [7.708, 3.854, 4.769], [7.708, 7.708, 4.769], [7.708, 0.0, 4.769], [3.816, 5.768, 6.149], [3.848, 9.625, 6.134], [3.821, 1.953, 6.132], [7.716, 5.766, 6.138], [7.76, 9.632, 6.08], [7.709, 1.936, 6.151], [5.843, 9.674, 7.392], [5.749, 1.982, 7.474], [5.768, 5.765, 7.477], [1.914, 9.544, 7.525], [1.923, 1.993, 7.558], [1.903, 5.739, 7.577], [5.958, 7.772, 8.693], [1.935, 11.529, 8.775], [5.741, 0.022, 8.783], [5.69, 3.848, 8.908], [1.945, 7.63, 9.0], [1.808, 3.878, 9.066], [4.071, 7.76, 10.044], [7.664, 0.121, 10.089], [3.885, 11.318, 10.195], [3.818, 3.825, 10.408], [7.62, 7.499, 10.443], [7.468, 3.99, 10.508], [2.961, 1.668, 11.146], [5.162, 5.948, 11.142], [0.35, 9.749, 11.226], [4.186, 9.446, 11.767], [6.862, 1.79, 11.872], [1.692, 5.635, 12.198], [7.081, 5.838, 12.574], [4.544, 1.988, 12.752], [6.511, 9.054, 12.771], [1.388, 1.361, 12.778], [3.88, 5.183, 12.781], [1.958, 9.686, 12.833], [5.54, 11.31, 13.241], [0.377, 3.609, 13.26], [2.905, 7.448, 13.296], [5.269, 7.072, 13.921], [5.729, 3.948, 13.938], [3.178, 0.1, 13.967], [0.578, 7.802, 13.961], [2.71, 3.209, 13.977], [0.156, 10.948, 13.98], [4.224, 9.37, 14.485], [6.804, 1.672, 14.511], [1.638, 5.525, 14.612], [6.977, 5.803, 15.237], [1.47, 1.383, 15.283], [6.6, 9.09, 15.279], [4.426, 1.952, 15.285], [4.034, 5.243, 15.283], [1.84, 9.658, 15.309], [5.508, 11.303, 15.804], [0.366, 3.601, 15.812], [2.942, 7.44, 15.833], [5.297, 7.147, 16.539], [0.143, 11.002, 16.573], [2.723, 3.285, 16.562], [5.726, 3.89, 16.543], [0.583, 7.747, 16.564], [3.165, 0.036, 16.566], [6.795, 1.667, 17.181], [1.658, 5.52, 17.194], [4.224, 9.371, 17.183], [6.999, 5.85, 17.862], [1.864, 9.709, 17.893], [4.433, 1.989, 17.887], [4.021, 5.187, 17.876], [6.585, 9.048, 17.885], [1.447, 1.33, 17.89], [0.366, 3.593, 18.455], [2.942, 7.444, 18.469], [5.505, 11.298, 18.484], [5.32, 7.177, 19.124], [0.174, 11.03, 19.155], [2.75, 3.32, 19.135], [5.7, 3.863, 19.126], [0.556, 7.718, 19.134], [3.134, 0.009, 19.16], [1.655, 5.524, 19.718], [4.218, 9.374, 19.742], [6.791, 1.66, 19.73], [6.573, 9.064, 20.467], [1.453, 1.359, 20.448], [4.017, 5.205, 20.419], [6.999, 5.829, 20.414], [1.852, 9.68, 20.448], [4.44, 1.974, 20.477], [0.356, 3.598, 21.046], [2.953, 7.44, 21.088], [5.503, 11.297, 21.155]]}, "structure_relaxed_in_r2scan": {"lattice_angstrom": [[7.707, 0.0, 0.0], [0.0, 11.561, 0.0], [-0.206, -2.172, 39.105]], "species": ["Si", "Si", "Si", "Si", "Si", "Si", "V", "V", "V", "Si", "Si", "Si", "Si", "Si", "Si", "Si", "Si", "V", "V", "V", "V", "V", "V", "Si", "Si", "Si", "P", "P", "P", "P", "V", "P", "P", "Ga", "Ga", "Ga", "Ga", "Ga", "Ga", "P", "P", "P", "P", "P", "P", "Ga", "Ga", "Ga", "Ga", "Ga", "Ga", "P", "P", "P", "P", "P", "P", "Ga", "Ga", "Ga", "Ga", "Ga", "Ga", "P", "P", "P", "P", "P", "P", "Ga", "Ga", "Ga", "Ga", "Ga", "Ga", "P", "P", "P", "P", "P", "P", "Ga", "Ga", "Ga", "Ga", "Ga", "Ga", "P", "P", "P", "P", "P", "P", "Ga", "Ga", "Ga", "Ga", "Ga", "Ga", "P", "P", "P", "P", "P", "P", "Ga", "Ga", "Ga", "Ga", "Ga", "Ga", "P", "P", "P", "P", "P", "P", "Ga", "Ga", "Ga", "Ga", "Ga", "Ga", "P", "P", "P", "P", "P", "P", "Ga", "Ga", "Ga", "Ga", "Ga", "Ga", "P", "P", "P", "P", "P", "P", "V", "V", "V", "V", "V", "V", "Si", "Si", "Si", "Si", "Si", "Si", "Si", "Si", "Si", "V", "V", "V", "Si", "Si", "Si", "Si", "Si", "Si", "Si", "Si", "Si", "V", "V", "V", "V", "V", "V", "Si", "Si", "Si", "Si", "Si", "Si", "Si", "Si", "Si", "V", "V", "V", "Si", "Si", "Si", "Si", "Si", "Si", "Si", "Si", "Si", "V", "V", "V", "V", "V", "V", "Si", "Si", "Si"], "cartesian_positions_angstrom": [[0.817, 9.931, -17.332], [2.91, 5.452, -17.326], [5.917, 6.1, -17.326], [5.522, 9.291, -17.314], [0.341, 1.572, -17.265], [3.377, 2.242, -17.26], [6.987, 3.902, -16.784], [1.874, 7.682, -16.763], [4.431, 11.502, -16.768], [7.217, 7.934, -16.139], [4.248, 7.463, -16.112], [2.095, 0.208, -16.084], [1.606, 3.58, -16.094], [6.875, 11.232, -15.999], [4.55, 4.154, -15.985], [0.525, 5.729, -15.527], [3.203, 9.655, -15.442], [0.595, 1.513, -14.736], [2.853, 5.606, -14.743], [0.832, 9.854, -14.786], [3.098, 2.313, -14.732], [5.583, 9.153, -14.718], [5.936, 6.217, -14.666], [5.273, 0.844, -14.614], [6.184, 3.003, -14.622], [1.884, 7.751, -14.221], [7.303, 8.015, -13.54], [4.176, 7.491, -13.53], [1.694, -0.026, -13.195], [2.087, 3.884, -13.156], [0.458, 5.918, -13.014], [5.56, 10.987, -12.933], [5.951, 4.424, -12.919], [7.559, 11.486, -11.709], [3.625, 11.489, -11.704], [3.94, 3.931, -11.617], [0.125, 3.754, -11.587], [3.301, 7.679, -11.374], [0.716, 7.796, -11.315], [3.854, 1.907, -10.35], [7.679, 1.849, -10.287], [0.079, 5.745, -10.218], [3.752, 9.659, -10.182], [0.018, 9.68, -10.163], [3.838, 5.759, -10.143], [1.944, 1.921, -8.93], [5.742, 1.916, -8.909], [5.735, 9.616, -8.886], [5.807, 5.786, -8.882], [1.946, 5.726, -8.774], [1.908, 9.684, -8.752], [5.78, 3.842, -7.527], [5.78, -0.003, -7.524], [5.782, 7.703, -7.504], [1.917, 3.796, -7.476], [1.915, 7.701, -7.47], [1.93, 0.056, -7.464], [3.868, 0.009, -6.128], [3.862, 3.847, -6.136], [3.853, 7.704, -6.13], [-0.012, 0.01, -6.131], [-0.016, 3.84, -6.131], [-0.008, 7.708, -6.122], [3.854, 1.927, -4.769], [3.854, 5.781, -4.769], [3.854, 9.634, -4.769], [0.0, 1.927, -4.769], [0.0, 5.781, -4.769], [0.0, 9.634, -4.769], [5.781, 9.634, -3.406], [5.781, 1.927, -3.406], [5.781, 5.781, -3.406], [1.927, 9.634, -3.406], [1.927, 1.927, -3.406], [1.927, 5.781, -3.406], [5.781, 0.0, -2.044], [5.781, 3.854, -2.044], [5.781, 7.708, -2.044], [1.927, 0.0, -2.044], [1.927, 3.854, -2.044], [1.927, 7.708, -2.044], [0.0, 7.708, -0.681], [0.0, 0.0, -0.681], [0.0, 3.854, -0.681], [3.854, 7.708, -0.681], [3.854, 0.0, -0.681], [3.854, 3.854, -0.681], [0.0, 9.634, 0.681], [0.0, 1.927, 0.681], [0.0, 5.781, 0.681], [3.854, 9.634, 0.681], [3.854, 1.927, 0.681], [3.854, 5.781, 0.681], [1.927, 5.781, 2.044], [1.927, 9.634, 2.044], [1.927, 1.927, 2.044], [5.781, 5.781, 2.044], [5.781, 9.634, 2.044], [5.781, 1.927, 2.044], [1.927, 7.708, 3.406], [1.927, 0.0, 3.406], [1.927, 3.854, 3.406], [5.781, 7.708, 3.406], [5.781, 0.0, 3.406], [5.781, 3.854, 3.406], [3.854, 3.854, 4.769], [3.854, 7.708, 4.769], [3.854, 0.0, 4.769], [7.708, 3.854, 4.769], [7.708, 7.708, 4.769], [7.708, 0.0, 4.769], [3.823, 5.767, 6.146], [3.842, 9.628, 6.138], [3.833, 1.947, 6.133], [7.711, 5.771, 6.139], [7.744, 9.634, 6.076], [7.711, 1.926, 6.151], [5.835, 9.687, 7.398], [5.758, 1.966, 7.485], [5.767, 5.766, 7.481], [1.894, 9.536, 7.512], [1.93, 1.987, 7.55], [1.907, 5.737, 7.56], [5.927, 7.781, 8.69], [1.925, 11.515, 8.758], [5.747, 0.012, 8.824], [5.735, 3.841, 8.894], [1.913, 7.628, 8.982], [1.82, 3.875, 9.043], [4.036, 7.742, 10.039], [7.696, 0.153, 10.13], [3.841, 11.316, 10.204], [3.847, 3.862, 10.374], [7.599, 7.482, 10.422], [7.512, 4.087, 10.517], [2.977, 1.7, 11.143], [5.122, 5.978, 11.18], [0.323, 9.731, 11.218], [4.204, 9.427, 11.797], [6.818, 1.766, 11.918], [1.728, 5.681, 12.18], [7.098, 5.853, 12.57], [4.546, 2.017, 12.746], [6.491, 9.048, 12.758], [1.35, 1.377, 12.767], [3.888, 5.153, 12.795], [1.978, 9.689, 12.785], [5.548, 11.332, 13.249], [0.384, 3.626, 13.294], [2.887, 7.422, 13.34], [5.263, 7.055, 13.913], [5.75, 3.965, 13.94], [3.192, 0.126, 13.95], [0.578, 7.794, 13.941], [2.682, 3.219, 13.978], [0.14, 10.928, 13.97], [4.236, 9.377, 14.456], [6.815, 1.68, 14.498], [1.64, 5.52, 14.629], [6.978, 5.818, 15.227], [1.475, 1.367, 15.282], [6.599, 9.085, 15.263], [4.425, 1.97, 15.278], [4.038, 5.224, 15.281], [1.848, 9.672, 15.286], [5.51, 11.309, 15.814], [0.374, 3.6, 15.844], [2.939, 7.442, 15.854], [5.302, 7.156, 16.544], [0.144, 10.995, 16.571], [2.725, 3.292, 16.577], [5.729, 3.886, 16.559], [0.584, 7.755, 16.569], [3.171, 0.048, 16.565], [6.797, 1.663, 17.195], [1.662, 5.53, 17.201], [4.225, 9.379, 17.189], [7.013, 5.847, 17.869], [1.874, 9.712, 17.893], [4.444, 1.986, 17.893], [4.016, 5.196, 17.885], [6.574, 9.051, 17.886], [1.44, 1.327, 17.894], [0.376, 3.587, 18.465], [2.936, 7.454, 18.479], [5.511, 11.301, 18.494], [5.32, 7.172, 19.132], [0.181, 11.02, 19.17], [2.758, 3.321, 19.154], [5.701, 3.872, 19.135], [0.554, 7.726, 19.146], [3.133, 0.022, 19.169], [1.658, 5.525, 19.739], [4.221, 9.384, 19.742], [6.794, 1.654, 19.747], [6.569, 9.061, 20.504], [1.46, 1.369, 20.467], [4.024, 5.219, 20.447], [6.999, 5.831, 20.442], [1.856, 9.676, 20.47], [4.443, 1.978, 20.513], [0.359, 3.604, 21.053], [2.959, 7.443, 21.1], [5.504, 11.302, 21.157]]}}, {"contact_face": "(10-10)", "contact_strains_percent": [4.7, -1.0], "area_angstrom2": 89.1, "formula": "Ga49P53Si52V27", "electron_barrier_eV": 1.42, "hole_barrier_eV": 0.81, "interface_energy_J_per_m2": 1.74, "rough_electron_barriers_at_the_semiconductors_upper_and_lower_faces_from_the_field_in_its_middle_eV": [1.3, 1.54], "k_mesh": [4, 2, 1], "largest_force_eV_per_angstrom": 0.064, "relaxation_settled": true, "thickest_mixed_layer_angstrom": 0.0, "contact_atoms": 79, "contact_atoms_over_3.6_angstrom_from_the_semiconductors": 47, "structure_from_the_learned_potential": {"lattice_angstrom": [[7.707, 0.0, 0.0], [0.0, 11.561, 0.0], [0.941, -1.864, 35.272]], "species": ["Si", "Si", "Si", "V", "V", "V", "Si", "Si", "Si", "Si", "Si", "Si", "Si", "Si", "Si", "V", "V", "V", "V", "V", "V", "Si", "Si", "Si", "P", "P", "P", "Ga", "P", "P", "Ga", "Ga", "Ga", "Ga", "Ga", "Ga", "P", "P", "P", "P", "P", "P", "Ga", "Ga", "Ga", "Ga", "Ga", "Ga", "P", "P", "P", "P", "P", "P", "Ga", "Ga", "Ga", "Ga", "Ga", "Ga", "P", "P", "P", "P", "P", "P", "Ga", "Ga", "Ga", "Ga", "Ga", "Ga", "P", "P", "P", "P", "P", "P", "Ga", "Ga", "Ga", "Ga", "Ga", "Ga", "P", "P", "P", "P", "P", "P", "Ga", "Ga", "Ga", "Ga", "Ga", "Ga", "P", "P", "P", "P", "P", "P", "Ga", "Ga", "Ga", "Ga", "Ga", "Ga", "P", "P", "P", "P", "P", "P", "Ga", "Ga", "Ga", "Ga", "Ga", "Ga", "P", "P", "P", "P", "P", "P", "Si", "Si", "Si", "Si", "V", "V", "V", "Si", "Si", "Si", "Si", "Si", "Si", "Si", "Si", "Si", "V", "V", "V", "V", "V", "V", "Si", "Si", "Si", "Si", "Si", "Si", "Si", "Si", "Si", "V", "V", "V", "Si", "Si", "Si", "Si", "Si", "Si", "Si", "Si", "Si", "V", "V", "V", "V", "V", "V", "Si", "Si", "Si", "Si", "Si", "Si"], "cartesian_positions_angstrom": [[5.433, 4.04, -14.629], [0.292, 0.153, -14.628], [2.882, 7.903, -14.593], [3.042, 3.765, -13.974], [0.502, 7.641, -13.924], [5.616, 11.464, -13.959], [1.949, 1.516, -13.416], [6.698, 2.161, -13.441], [4.116, 6.004, -13.379], [7.105, 5.355, -13.308], [1.596, 9.885, -13.254], [4.573, 9.193, -13.263], [4.305, 1.893, -12.778], [6.916, 9.527, -12.715], [1.748, 5.672, -12.639], [5.792, 7.186, -12.052], [0.68, 3.356, -12.08], [3.291, 11.276, -12.029], [0.239, 0.272, -12.03], [5.394, 4.064, -12.037], [2.938, 7.845, -12.01], [5.574, 0.226, -11.471], [3.037, 3.682, -11.423], [0.51, 7.803, -11.35], [1.999, 1.424, -10.799], [3.927, 5.935, -10.566], [6.584, 2.333, -10.838], [-0.144, 5.436, -10.54], [-0.002, 9.906, -10.321], [3.703, 9.53, -10.352], [5.693, 9.633, -8.995], [1.918, 9.683, -8.846], [5.684, 5.79, -8.906], [1.372, 1.859, -8.584], [6.577, 1.965, -8.531], [1.872, 5.777, -8.975], [5.77, 11.543, -7.552], [5.774, 7.726, -7.562], [1.908, 7.69, -7.555], [1.98, 3.874, -7.526], [5.787, 3.899, -7.479], [1.925, 11.51, -7.384], [3.885, 0.009, -6.125], [3.865, 3.848, -6.123], [3.841, 7.71, -6.163], [-0.036, -0.038, -6.109], [0.04, 3.9, -6.135], [-0.006, 7.703, -6.155], [3.854, 1.927, -4.769], [3.854, 5.781, -4.769], [3.854, 9.634, -4.769], [0.0, 1.927, -4.769], [0.0, 5.781, -4.769], [0.0, 9.634, -4.769], [5.781, 9.634, -3.406], [5.781, 1.927, -3.406], [5.781, 5.781, -3.406], [1.927, 9.634, -3.406], [1.927, 1.927, -3.406], [1.927, 5.781, -3.406], [5.781, 0.0, -2.044], [5.781, 3.854, -2.044], [5.781, 7.708, -2.044], [1.927, 0.0, -2.044], [1.927, 3.854, -2.044], [1.927, 7.708, -2.044], [0.0, 7.708, -0.681], [0.0, 0.0, -0.681], [0.0, 3.854, -0.681], [3.854, 7.708, -0.681], [3.854, 0.0, -0.681], [3.854, 3.854, -0.681], [0.0, 9.634, 0.681], [0.0, 1.927, 0.681], [0.0, 5.781, 0.681], [3.854, 9.634, 0.681], [3.854, 1.927, 0.681], [3.854, 5.781, 0.681], [1.927, 5.781, 2.044], [1.927, 9.634, 2.044], [1.927, 1.927, 2.044], [5.781, 5.781, 2.044], [5.781, 9.634, 2.044], [5.781, 1.927, 2.044], [1.927, 7.708, 3.406], [1.927, 0.0, 3.406], [1.927, 3.854, 3.406], [5.781, 7.708, 3.406], [5.781, 0.0, 3.406], [5.781, 3.854, 3.406], [3.854, 3.854, 4.769], [3.854, 7.708, 4.769], [3.854, 0.0, 4.769], [7.708, 3.854, 4.769], [7.708, 7.708, 4.769], [7.708, 0.0, 4.769], [3.842, 5.785, 6.133], [3.878, 9.624, 6.128], [3.854, 1.927, 6.131], [7.696, 5.79, 6.13], [7.707, 9.627, 6.136], [7.7, 1.927, 6.132], [1.947, 9.591, 7.467], [1.925, 1.926, 7.486], [5.77, 5.806, 7.493], [1.912, 5.805, 7.495], [5.777, 1.933, 7.504], [5.79, 9.622, 7.523], [2.035, 11.519, 8.79], [1.801, 3.865, 8.828], [5.654, 3.878, 8.85], [5.86, 0.01, 8.876], [1.968, 7.712, 8.896], [5.805, 7.696, 8.907], [0.159, 11.456, 10.154], [3.696, 3.968, 10.198], [7.562, 3.901, 10.197], [3.92, 11.524, 10.225], [0.044, 7.681, 10.276], [3.892, 7.725, 10.315], [3.625, 2.004, 11.493], [-0.0, 1.862, 11.462], [0.229, 9.615, 11.654], [7.601, 5.756, 11.675], [4.323, 9.67, 11.684], [3.467, 5.789, 11.701], [5.52, 5.744, 12.688], [2.296, 9.626, 12.696], [1.731, 2.392, 12.843], [6.113, 1.092, 12.925], [1.528, 5.642, 13.491], [6.384, 9.777, 13.507], [4.014, 1.87, 13.748], [5.477, 7.581, 14.097], [5.212, 3.929, 14.095], [2.471, 7.805, 14.119], [2.806, 11.382, 14.141], [0.329, 3.659, 14.292], [7.706, 0.16, 14.328], [0.121, 7.675, 14.684], [2.836, 3.89, 14.748], [5.138, 11.465, 14.871], [1.658, 1.631, 15.411], [6.369, 2.19, 15.443], [1.223, 9.867, 15.432], [6.757, 5.488, 15.452], [3.814, 6.1, 15.487], [4.164, 9.244, 15.497], [1.437, 5.754, 16.138], [4.002, 1.912, 16.256], [6.545, 9.603, 16.144], [5.48, 7.415, 16.76], [0.327, 3.57, 16.791], [2.897, 11.23, 16.747], [5.09, 4.136, 16.741], [7.67, 0.245, 16.79], [2.504, 7.932, 16.772], [0.137, 7.677, 17.408], [2.718, 3.837, 17.432], [5.267, 11.522, 17.438], [3.792, 6.09, 18.025], [6.342, 2.239, 18.002], [1.21, 9.922, 18.004], [6.779, 5.435, 18.021], [1.653, 1.578, 18.001], [4.199, 9.259, 18.02], [6.562, 9.597, 18.712], [1.435, 5.756, 18.717], [3.992, 1.907, 18.74], [5.49, 7.375, 19.369], [0.347, 3.527, 19.341], [2.901, 11.221, 19.322], [2.505, 7.979, 19.377], [5.076, 4.135, 19.338], [7.641, 0.283, 19.316], [0.141, 7.668, 20.053], [2.709, 3.846, 20.085], [5.271, 11.529, 20.022], [4.18, 9.328, 20.662], [6.763, 5.466, 20.675], [1.606, 1.653, 20.63]]}, "structure_relaxed_in_r2scan": {"lattice_angstrom": [[7.707, 0.0, 0.0], [0.0, 11.561, 0.0], [0.988, -1.867, 35.33]], "species": ["Si", "Si", "Si", "V", "V", "V", "Si", "Si", "Si", "Si", "Si", "Si", "Si", "Si", "Si", "V", "V", "V", "V", "V", "V", "Si", "Si", "Si", "P", "P", "P", "Ga", "P", "P", "Ga", "Ga", "Ga", "Ga", "Ga", "Ga", "P", "P", "P", "P", "P", "P", "Ga", "Ga", "Ga", "Ga", "Ga", "Ga", "P", "P", "P", "P", "P", "P", "Ga", "Ga", "Ga", "Ga", "Ga", "Ga", "P", "P", "P", "P", "P", "P", "Ga", "Ga", "Ga", "Ga", "Ga", "Ga", "P", "P", "P", "P", "P", "P", "Ga", "Ga", "Ga", "Ga", "Ga", "Ga", "P", "P", "P", "P", "P", "P", "Ga", "Ga", "Ga", "Ga", "Ga", "Ga", "P", "P", "P", "P", "P", "P", "Ga", "Ga", "Ga", "Ga", "Ga", "Ga", "P", "P", "P", "P", "P", "P", "Ga", "Ga", "Ga", "Ga", "Ga", "Ga", "P", "P", "P", "P", "P", "P", "Si", "Si", "Si", "Si", "V", "V", "V", "Si", "Si", "Si", "Si", "Si", "Si", "Si", "Si", "Si", "V", "V", "V", "V", "V", "V", "Si", "Si", "Si", "Si", "Si", "Si", "Si", "Si", "Si", "V", "V", "V", "Si", "Si", "Si", "Si", "Si", "Si", "Si", "Si", "Si", "V", "V", "V", "V", "V", "V", "Si", "Si", "Si", "Si", "Si", "Si"], "cartesian_positions_angstrom": [[5.405, 4.054, -14.649], [0.269, 0.172, -14.631], [2.844, 7.912, -14.598], [3.011, 3.774, -14.014], [0.46, 7.652, -13.964], [5.58, 11.453, -13.977], [1.928, 1.557, -13.424], [6.649, 2.154, -13.44], [4.064, 5.99, -13.406], [7.094, 5.365, -13.323], [1.559, 9.912, -13.252], [4.538, 9.186, -13.292], [4.268, 1.917, -12.777], [6.889, 9.532, -12.771], [1.717, 5.682, -12.679], [5.72, 7.154, -12.041], [0.636, 3.38, -12.098], [3.246, 11.284, -12.02], [0.226, 0.316, -12.057], [5.377, 4.092, -12.069], [2.932, 7.847, -12.007], [5.525, 0.257, -11.494], [2.996, 3.73, -11.482], [0.437, 7.774, -11.414], [1.98, 1.49, -10.806], [3.857, 5.904, -10.578], [6.534, 2.334, -10.855], [-0.114, 5.462, -10.529], [0.012, 9.895, -10.335], [3.751, 9.498, -10.374], [5.718, 9.609, -8.984], [1.921, 9.677, -8.847], [5.679, 5.775, -8.94], [1.37, 1.877, -8.561], [6.587, 1.961, -8.543], [1.834, 5.778, -8.94], [5.777, 11.533, -7.558], [5.765, 7.707, -7.565], [1.915, 7.698, -7.538], [1.985, 3.882, -7.502], [5.782, 3.892, -7.493], [1.948, 11.514, -7.396], [3.899, 0.005, -6.124], [3.872, 3.848, -6.124], [3.846, 7.709, -6.157], [-0.027, -0.042, -6.119], [0.031, 3.902, -6.14], [-0.016, 7.701, -6.158], [3.854, 1.927, -4.769], [3.854, 5.781, -4.769], [3.854, 9.634, -4.769], [0.0, 1.927, -4.769], [0.0, 5.781, -4.769], [0.0, 9.634, -4.769], [5.781, 9.634, -3.406], [5.781, 1.927, -3.406], [5.781, 5.781, -3.406], [1.927, 9.634, -3.406], [1.927, 1.927, -3.406], [1.927, 5.781, -3.406], [5.781, 0.0, -2.044], [5.781, 3.854, -2.044], [5.781, 7.708, -2.044], [1.927, 0.0, -2.044], [1.927, 3.854, -2.044], [1.927, 7.708, -2.044], [0.0, 7.708, -0.681], [0.0, 0.0, -0.681], [0.0, 3.854, -0.681], [3.854, 7.708, -0.681], [3.854, 0.0, -0.681], [3.854, 3.854, -0.681], [0.0, 9.634, 0.681], [0.0, 1.927, 0.681], [0.0, 5.781, 0.681], [3.854, 9.634, 0.681], [3.854, 1.927, 0.681], [3.854, 5.781, 0.681], [1.927, 5.781, 2.044], [1.927, 9.634, 2.044], [1.927, 1.927, 2.044], [5.781, 5.781, 2.044], [5.781, 9.634, 2.044], [5.781, 1.927, 2.044], [1.927, 7.708, 3.406], [1.927, 0.0, 3.406], [1.927, 3.854, 3.406], [5.781, 7.708, 3.406], [5.781, 0.0, 3.406], [5.781, 3.854, 3.406], [3.854, 3.854, 4.769], [3.854, 7.708, 4.769], [3.854, 0.0, 4.769], [7.708, 3.854, 4.769], [7.708, 7.708, 4.769], [7.708, 0.0, 4.769], [3.844, 5.786, 6.128], [3.863, 9.624, 6.127], [3.85, 1.927, 6.134], [7.69, 5.788, 6.13], [7.701, 9.628, 6.136], [7.698, 1.927, 6.138], [1.934, 9.597, 7.472], [1.922, 1.921, 7.49], [5.764, 5.796, 7.494], [1.912, 5.806, 7.48], [5.77, 1.929, 7.504], [5.775, 9.614, 7.511], [2.009, 11.52, 8.811], [1.815, 3.876, 8.817], [5.664, 3.873, 8.859], [5.831, -0.006, 8.863], [1.948, 7.706, 8.888], [5.785, 7.694, 8.899], [0.108, 11.446, 10.152], [3.696, 3.972, 10.199], [7.589, 3.917, 10.186], [3.906, 11.512, 10.232], [0.02, 7.678, 10.258], [3.868, 7.726, 10.3], [3.626, 1.994, 11.489], [0.007, 1.878, 11.42], [0.192, 9.601, 11.645], [7.595, 5.764, 11.677], [4.277, 9.658, 11.687], [3.466, 5.795, 11.701], [5.52, 5.744, 12.686], [2.24, 9.588, 12.696], [1.705, 2.382, 12.853], [6.184, 1.282, 12.996], [1.536, 5.646, 13.529], [6.36, 9.775, 13.554], [3.987, 1.838, 13.75], [5.489, 7.559, 14.152], [5.164, 3.966, 14.184], [2.494, 7.814, 14.174], [2.856, 11.316, 14.201], [0.31, 3.667, 14.266], [7.714, 0.153, 14.298], [0.136, 7.672, 14.697], [2.787, 3.906, 14.783], [5.197, 11.493, 14.888], [1.72, 1.634, 15.4], [6.381, 2.207, 15.445], [1.25, 9.865, 15.436], [6.759, 5.499, 15.484], [3.822, 6.101, 15.52], [4.204, 9.246, 15.521], [1.436, 5.763, 16.182], [4.023, 1.915, 16.276], [6.58, 9.606, 16.184], [5.49, 7.428, 16.809], [0.347, 3.581, 16.791], [2.922, 11.245, 16.782], [5.097, 4.124, 16.784], [7.678, 0.259, 16.785], [2.53, 7.932, 16.813], [0.155, 7.681, 17.438], [2.722, 3.846, 17.478], [5.294, 11.53, 17.469], [3.803, 6.09, 18.071], [6.364, 2.234, 18.044], [1.218, 9.931, 18.042], [6.796, 5.434, 18.057], [1.669, 1.582, 18.035], [4.221, 9.277, 18.068], [6.575, 9.6, 18.748], [1.446, 5.771, 18.758], [4.006, 1.909, 18.763], [5.494, 7.384, 19.411], [0.371, 3.527, 19.362], [2.919, 11.221, 19.354], [2.527, 7.99, 19.412], [5.088, 4.139, 19.364], [7.66, 0.289, 19.341], [0.157, 7.667, 20.074], [2.724, 3.845, 20.105], [5.291, 11.539, 20.055], [4.194, 9.332, 20.722], [6.764, 5.454, 20.712], [1.612, 1.65, 20.672]]}}], "notes_on_the_results": {"notes": ["in cells 1, 2 and 3 the two interfaces together are rich in the semiconductor's anions, as the search could choose among a face's endings and add atoms; a real contact with fewer to draw on could have another barrier", "the search could add or remove atoms at the chemical potentials given, as if from a reservoir, and the interface energy includes what that gained; had the two crystals been their only source, with pure elements left over, the same cells would give 2.11 J/m², or less if those elements reacted in turn"]}, "run_times": ["structure search with the learned potential PET-MAD, 3 runs (181 to 238 atoms): 786 to 868 s each on 16 vCPUs (Intel Xeon).", "r²SCAN relaxation in our DFT code, 3 runs (181 to 238 atoms): 200 to 752 s each on 16 vCPUs (AMD EPYC).", "r²SCAN single point in our DFT code (238 atoms): 1,406 s on 16 vCPUs (AMD EPYC).", "r²SCAN single point in our DFT code, 2 runs (181 to 204 atoms): 176 to 234 s each on 16 vCPUs (AMD EPYC)."]}